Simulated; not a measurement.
{"what": "Modifying a surface, as before an etch: O replaced by 2 F, on a rearranged form of amorphous HfO₂ with F", "coverage": "6 exchanges in the cell, which is 5.0 per nm²", "series": "The coverage changes, through 1, 2, 3, 4 and 6 in the cell.", "method": "Plane-wave PAW DFT in our DFT code, with a smooth cutoff centred on 570 eV, a Γ-centred 2×2 mesh, a dipole correction, and Gaussian smearing of 0.02 eV, extrapolated to zero. Slabs and gases were relaxed in r²SCAN+rVV10. RPBE, rev-vdW-DF2 and HSE06 are single points on the r²SCAN+rVV10 structures and lattice, and of those only rev-vdW-DF2 has dispersion. The cell keeps the untreated lattice, so a modified layer can be strained. Energies have no zero-point, thermal or spin–orbit terms, and none is a barrier. Each slab's energy had a search for lower electronic states, spin-polarised ones included (a lighter one in HSE06). Each gas is the lowest of a few shapes, in each functional's own lowest spin, which needn't be the measured ground state.", "starting_surface": "Hf₂₈F₈H₆O₅₅, over 119.5 Å². The slab was cut from a glass that the learned potential PET-MAD-S 1.6 quenched from the melt, and that r²SCAN+rVV10 relaxed to zero stress. Its lower part is held, and carries three split water molecules. That potential placed the water, and annealed the slab, and r²SCAN+rVV10 then chose among several forms. The top's F atoms took the places of the hydroxyls from four split water molecules. This is one patch of 1.2 nm² of one glass, whose sites differ from each other and from other patches'. All that, and any count in its name, describes the surface as it was first made. A further search with nothing added, on learned potentials and then in DFT, found a rearranged form, which is the start here. Its energy against the first, in eV a cell, is -0.29 in r²SCAN+rVV10, -0.28 in RPBE and -0.23 in rev-vdW-DF2. Back bonds broken: 5 Hf–F and 4 Hf–O. New ones: 3 Hf–O and 4 Hf–F. A real surface needn't have this form.", "search": "Basin hopping with short anneals, on the learned potentials PET-MAD-XS and PET-MAD-S (1.6), which have no spin, tried 10,709 structures, with the added atoms on the surface, in its bonds and beneath it. From the lowest, 200 more were tried on another learned potential. The lowest from a search that began on the surface as it was first made was a start and a candidate too. The lowest structures at a neighbouring coverage (after a further search) were also tried here, first on a learned potential. The surface's own atoms could move, but none was added or lost beyond the exchange, which fixes only the net composition. A structure didn't count if a molecule had come off, if two like added atoms had bonded, if one lay among the held atoms, or if it stood over 6 Å above the starting top. DFT calculated 21 of them and relaxed 17, with PET-MAD-S choosing the optimiser's steps. The lowest in this cell needn't be the real surface's form, nor one that it can reach.", "known_errors": "This surface's values haven't been checked against measurements. On elemental metals, r²SCAN+rVV10 overbound 14 measured adatoms by a mean 12% of their bonds (0.41 eV), and RPBE erred by 5%. Against nine measured enthalpies of reactions among main-group gases, the bare electronic energies were off by a mean 2% (0.16 eV) in r²SCAN+rVV10, 8% in RPBE, 5% in rev-vdW-DF2 and 2% in HSE06. Against four of tungsten's fluorides, which also lack spin–orbit coupling, r²SCAN+rVV10 overbound by a mean 7% (0.9 eV). Removal energies haven't been checked against measurements, and aren't etch rates. They can jump by several eV between coverages, with how well the hole heals. Of about 1,600 whose remaining atoms another calculation also reached, a fifth were over 10% lower with the rest in its lowest known form. RPBE's removal energies can be far below the others'. In one test each on Si, TiN and HfO₂, relaxing the slabs in RPBE at its own volume raised them by 1, 5 and 19% (up to 0.65 eV), which closed under a fifth of that difference. A second search, twice as hard and from another seed, ended over 0.05 eV a cell above or below the first in 3 of 78 plain overlayers, and in 33 of 76 rebuilt layers. Those 33 differed by a median 3% of the mean reaction energy (0.04 eV), and four by over 10%. On the same structures and one k-point, VASP differed from our DFT code by a mean 0.7% in both 173 reaction energies (0.01 eV) and 100 removal energies (0.03 eV). Lower structures can still have been missed. A rebuilt layer's shift of levels depends on the structure that its search ended in, which all the methods share. In 76 such layers a second search moved it by a mean 22% (0.24 eV) in r²SCAN+rVV10, and by up to 2 eV, with a change of sign. It moved 78 plain overlayers' shifts by a mean 4%, and seven of those by 0.05 to 0.5 eV.", "lowest_structure_in_r²SCAN+rVV10": "Back bonds broken in the cell, besides those of the atoms that were exchanged: 1. Added atoms that lie beneath a neighbour: 4. Atoms other than H, N, O, S and halogens that lie over 1.2 Å from the starting places that they best match: 1 Hf (up to 1.8 Å). New bonds among the surface's own atoms: 1 Hf–O.", "reaction_energies_eV (negative is downhill)": [{"reaction": "O(surface) + 2 HF(g) → 2 F(surface) + H₂O(g)", "mean_from_the_starting_surface": {"r²SCAN+rVV10": -1.58, "RPBE": -1.07, "rev-vdW-DF2": -1.33, "HSE06": -1.3}, "methods_on_its_sign": "they agree", "mean_from_4_to_6_in_the_cell": {"r²SCAN+rVV10": -1.35, "RPBE": -0.77, "rev-vdW-DF2": -1.07, "HSE06": -1.1}}, {"reaction": "O(surface) + F₂(g) → 2 F(surface) + 1/2 O₂(g)", "mean_from_the_starting_surface": {"r²SCAN+rVV10": -4.72, "RPBE": -4.1, "rev-vdW-DF2": -4.33, "HSE06": -4.5}, "methods_on_its_sign": "they agree"}], "taking_off_an_atom": {"about": "The energy to take one atom of the surface into the gas, alone or with ligands from within 5 Å. PET-MAD-S ranked up to 12 unlike atoms that have enough within that reach, mostly with only their own and the nearest others, and DFT relaxed what the easiest of those left behind. That had no further search, so each value is an upper bound on its reaction's energy in this cell. A lone atom was taken from a modified site. Bonds and moves are net changes, since a like atom can drop into the hole. Only these products were tried.", "from_this_surface": [{"leaves_as": "HfF₄(g)", "its_unpaired_electrons_in_r²SCAN+rVV10": 0, "energy_eV": {"r²SCAN+rVV10": 3.46, "RPBE": 0.84, "rev-vdW-DF2": 2.64, "HSE06": 2.32}, "methods_on_the_sign": "they agree", "bonds_cut": {"Hf–O": 2, "Hf–F": 3}, "its_ligands": "It had 4 of its 4 ligands already.", "atoms_tried": 6, "largest_move_of_the_rest_Å": 1.13}]}, "the_modified_layer": {"about": "All in r²SCAN+rVV10, as means over each group. For the surface's own atoms, two numbers are the values before and after the modification. Bonds are judged by distance. A back bond joins two of the starting surface's atoms, other than H and terminal groups, and counts as broken once it's 25% longer or another atom has gone into it. ICOHP (more negative for a stronger covalent bond, and not a bond energy) and the bond order ICOBI come from our DFT code's own, still provisional projection, and compare only between bonds of the same elements. Bader's charges are left out where their basins are in doubt. Löwdin's depend on the projection, and show only trends. The starting surface already has atoms like the added ones, so which count as added, here and in the structure, goes only by matching their places, and differs from the net change. That also counts any contact that has only slipped across our limit for a bond, with hardly a move.", "added_atoms": [{"atoms": "5 F, bonded to 2 Hf", "height_over_those_Å": 0.56, "Bader_charge_e": -0.76, "Löwdin_charge_e": -0.44, "F–Hf": {"length_Å": 2.108, "range_Å": [2.06, 2.16], "ICOHP_eV": -4.09, "ICOBI": 0.41}}, {"atoms": "3 F, bonded to 2 Hf, with at least one of those over 0.6 Å above it", "height_over_those_Å": 0.08, "Bader_charge_e": -0.78, "Löwdin_charge_e": -0.46, "F–Hf": {"length_Å": 2.126, "range_Å": [2.07, 2.21], "ICOHP_eV": -3.88, "ICOBI": 0.38}}, {"atoms": "3 F, bonded to 1 Hf", "height_over_those_Å": 1.64, "Bader_charge_e": -0.69, "Löwdin_charge_e": -0.42, "F–Hf": {"length_Å": 1.899, "range_Å": [1.87, 1.93], "ICOHP_eV": -7.25, "ICOBI": 0.86}}, {"atoms": "1 F, bonded to 3 Hf, with at least one of those over 0.6 Å above it", "height_over_those_Å": -0.08, "Bader_charge_e": -0.81, "Löwdin_charge_e": -0.49, "F–Hf": {"length_Å": 2.372, "range_Å": [2.23, 2.65], "ICOHP_eV": -2.31, "ICOBI": 0.23}}], "net_change_in_the_count_of_F_atoms, by_their_bonds_to_atoms_other_than_H": {"F with 1": 2, "F with 2": 9, "F with 3": 1}, "lowest_and_highest_added_atom_over_the_starting_top_Å": [-5.44, -0.69], "mean_distance_to_the_nearest_like_added_atom_Å": {"F": 2.68}, "the_surface's_atoms": [{"atoms": "4 Hf, bonded to 1 F of the added atoms", "rise_Å": 0.0, "Bader_charge_e": [2.72, 2.76], "change_of_Löwdin_charge_e": 0.07, "back_bonds_an_atom": {"before": 7.0, "kept": 6.0, "lost_in_the_exchange": 1.0}, "kept_back_bonds": {"to": "F, O", "length_Å": [2.153, 2.138], "ICOHP_eV": [-4.25, -4.44], "ICOBI": [0.499, 0.529]}}, {"atoms": "3 Hf, bonded to 2 F of the added atoms", "rise_Å": 0.03, "Bader_charge_e": [2.71, 2.77], "change_of_Löwdin_charge_e": 0.07, "back_bonds_an_atom": {"before": 6.3, "kept": 4.7, "lost_in_the_exchange": 1.7}, "kept_back_bonds": {"to": "F, O", "length_Å": [2.107, 2.094], "ICOHP_eV": [-4.84, -4.99], "ICOBI": [0.577, 0.594]}}, {"atoms": "4 Hf, bonded to 3 F of the added atoms", "rise_Å": 0.47, "Bader_charge_e": [2.74, 2.85], "change_of_Löwdin_charge_e": 0.13, "back_bonds_an_atom": {"before": 5.2, "kept": 3.0, "broken": 0.2, "lost_in_the_exchange": 2.0, "new": {"O": 0.2}}, "kept_back_bonds": {"to": "F, O", "length_Å": [2.097, 2.098], "ICOHP_eV": [-4.61, -4.54], "ICOBI": [0.527, 0.515]}}], "broken_back_bonds_in_the_cell": 1}, "levels_eV": {"about": "The edges are the highest filled and lowest empty levels on the mesh, from the vacuum over the top face. The whole slab's are often states of its untreated back, so the upper half's take only levels with a third or more of their weight above about the starting slab's middle, and can jump by 1 eV or more as a level crosses that share. They are a thin slab's, which may be surface states, and aren't the bulk's ionisation energy or electron affinity.", "edges": {"r²SCAN+rVV10": {"before": {"whole_slab": [-7.67, -3.36], "upper_half": [-7.68, -3.21]}, "after": {"whole_slab": [-8.4, -4.22], "upper_half": [-8.4, -4.21]}}, "HSE06": {"before": {"whole_slab": [-8.42, -2.99], "upper_half": [-9.11, -2.83]}, "after": {"whole_slab": [-9.23, -3.88], "upper_half": [-9.23, -3.88]}}}, "rise_of_the_vacuum_level_over_the_held_atoms'_potential": {"r²SCAN+rVV10": 0.75, "RPBE": 0.71, "rev-vdW-DF2": 0.69, "HSE06": 0.82}}, "other_structures": {"others_that_r²SCAN+rVV10_relaxed_to_within_0.01_to_0.2_eV_a_cell": 1, "some_with_other_sites_or_bonds (which needn't be the next lowest)": [{"r²SCAN+rVV10_energy_above_this_one_eV_a_cell": 0.23, "added_atoms": "4 F bonded to 1 Hf; 3 F bonded to 2 Hf; 2 F bonded to 2 Hf, with at least one of those over 0.6 Å above it; 1 F bonded to 1 Hf, with at least one of those over 0.6 Å above it; 1 F bonded to 3 Hf; 1 F bonded to 3 Hf, with at least one of those over 0.6 Å above it. Broken bonds of the surface's own: 5. New ones: 4."}]}, "structure": {"about": "Relaxed in r²SCAN+rVV10, in Cartesian Å, and without its 32 deepest atoms.", "cell": [[11.045, 0.0, 0.0], [-0.301, 10.819, 0.0], [0.0, 0.0, 32.0]], "added": ["F 5.50 0.72 14.27", "F 8.78 9.76 14.14", "F 7.42 7.81 13.00", "F 0.52 2.68 12.72", "F 6.66 5.05 12.68", "F 5.81 9.87 12.33", "F 5.31 6.76 11.82", "F 3.43 5.43 10.95", "F 6.28 2.11 10.86", "F 3.74 2.88 10.69", "F 8.78 1.81 10.19", "F 6.72 10.49 9.52"], "others": ["F 4.78 5.37 14.66", "F 3.04 6.53 13.11", "F 2.92 3.87 12.93", "F 5.21 3.06 12.92", "Hf 4.58 5.07 12.84", "F 7.56 0.95 12.62", "F 3.39 0.74 12.61", "Hf 7.87 9.85 12.50", "Hf 5.35 1.05 12.41", "F 2.47 9.05 12.29", "F 0.33 8.09 12.17", "O 0.96 5.16 11.64", "Hf 1.93 7.00 11.47", "O 9.38 6.74 11.45", "O 9.55 10.37 11.41", "Hf 7.38 6.48 11.33", "Hf 1.73 3.20 11.31", "O 1.58 1.16 10.87", "O 7.90 8.62 10.77", "O 8.31 4.63 10.75", "Hf 2.42 10.32 10.71", "O 4.61 0.17 10.58", "Hf 10.04 8.50 10.57", "Hf 10.31 5.12 10.57", "O 10.93 3.10 10.18", "O 2.88 8.09 10.13", "Hf 10.70 0.98 10.04", "O 0.37 6.94 9.89", "O 0.48 9.82 9.80", "O 5.75 4.38 9.63", "Hf 7.39 3.25 9.55", "O 6.80 6.83 9.41", "O 2.03 3.99 9.20", "Hf 3.98 4.00 8.79", "Hf 7.34 8.69 8.74", "O 9.34 8.09 8.66", "Hf 5.16 0.35 8.64", "O 10.29 5.05 8.59", "O 2.84 10.26 8.57", "O 0.91 1.44 8.33", "O 9.90 0.14 8.33", "O 4.17 6.13 8.31", "O 6.85 1.81 8.20", "Hf 3.39 7.98 8.18", "O 5.19 9.05 8.17", "O 4.28 2.08 8.06", "O 7.73 4.50 7.96", "Hf 0.52 3.44 7.92", "Hf -0.15 6.86 7.83", "Hf 0.73 10.25 7.70", "Hf 6.21 5.76 7.69", "O 1.47 8.17 7.66", "O 9.74 2.81 7.22", "O 6.89 7.56 6.97", "O 5.05 4.19 6.95", "O 0.98 5.39 6.87", "O 7.66 9.83 6.84", "Hf 8.80 1.01 6.78", "O 5.56 0.26 6.57"]}, "beyond_DFT": {"method": "The RPA is exact exchange and the random-phase approximation's correlation on PBEsol's orbitals, in our DFT code, as single points without spin on the r²SCAN+rVV10 structures, and rSE adds renormalised single excitations. The slabs have one shifted k-point, or 2×2 where that needed a large correction, and 10 Å or more of vacuum, and the response a cutoff of 200 eV, with our DFT code's own corrections for the mesh and that cutoff. A 2×2 mesh moved three such energies by at most 2%, and six with large corrections by 1 to 22% (about 0.02 eV at most). 400 eV moved three on Si(100) by about 1%. These values haven't been checked against measurements.", "k_mesh": "1×1", "reaction": "O(surface) + 2 HF(g) → 2 F(surface) + H₂O(g)", "mean_from_the_starting_surface_eV": {"RPA": -1.28, "RPA+rSE": -1.55}, "doubts": ["rSE may overbind on a metal with an empty d shell: against 13 measured adsorptions on TiO₂ it did so by a mean 29% (0.23 eV), where the plain RPA erred by 8%."]}, "run_times": ["r²SCAN+rVV10 relaxation of the starting surface in our DFT code, with other functionals' single points, 2 runs (97 atoms): 1,041 to 1,317 s each on 16 vCPUs (AMD EPYC, Intel Xeon 6975P-C).", "r²SCAN+rVV10 relaxations of a gas in our DFT code, with other functionals' single points, 5 runs (2 to 5 atoms): 143 to 1,851 s each on 8 vCPUs (AMD EPYC).", "relaxations with the treatment undone, on the learned potential PET-MAD-S (1.6): 131 s on 16 vCPUs (AMD EPYC).", "HSE06 single points in our DFT code, from r²SCAN+rVV10's states, 2 runs (97 to 103 atoms): 3,167 to 7,615 s each on 32 vCPUs (Intel Xeon).", "basin hopping on the learned potentials PET-MAD-XS and PET-MAD-S (1.6), 3 runs (103 atoms): 2,119 to 2,539 s each on 16 vCPUs (AMD EPYC, Intel Xeon).", "random changes to structures, with no calculation: 7 s on 4 vCPUs (AMD EPYC).", "relaxations with a learned potential, and not DFT, 2 runs (103 atoms): 5 to 35 s each on one shared H100.", "r²SCAN+rVV10 relaxations of a coverage's candidates in our DFT code, with other functionals' single points (103 atoms): 2,880 s on 16 vCPUs (AMD EPYC).", "r²SCAN+rVV10 relaxations of the surfaces that products leave behind, in our DFT code, with other functionals' single points (98 atoms): 1,449 s on 16 vCPUs (AMD EPYC).", "the RPA on PBEsol's orbitals, in our DFT code, 3 runs (3 to 103 atoms): 14 to 67 s each on one H100.", "the RPA on PBEsol's orbitals, in our DFT code (2 atoms): 10 s on one H200."]}